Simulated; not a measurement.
{"formula": "Rb3GaF6", "space_group": "P-1", "property": "relaxed structure and formation energy", "method": {"name": "r²SCAN", "program": "dft", "known_error": "On oxides and halides in our tests, it missed measured formation enthalpies by 0.07 eV per atom and volumes by 1% on average. Its competing phases and elements may have used any of our builds. Put on one zero, their energies agreed within 0.13 meV per atom in nine of ten, but about one magnetic run in fifty ended in another state."}, "notes": ["A learned potential took the relaxation's first steps, and DFT finished it. No distortion of lower symmetry was looked for, except any that an order of spins or orbitals brings, so the crystal may be unstable against one.", "The hull is built from a list of measured and predicted phases of these elements, in the same method. Most of those were relaxed by a learned potential and then loosely by DFT, which in a few left the potential's cell as it was.", "A label such as Rb1 counts that element's sites, in the structure's order.", "The formation energy is relative to bcc Rb, α-Ga and F₂ molecules.", "The gap of a halide in r²SCAN is typically 25 to 35% too narrow, by our tests."], "values": {"formation_energy_eV_per_atom": -3.04, "energy_above_hull_meV_per_atom": 8, "cohesive_energy_eV_per_atom": 4.08, "band_gap_eV": 6.83, "gap_is_direct": false, "least_direct_gap_eV": 6.96, "density_g_per_cm3": 4.04, "volume_Å3_per_atom": 18.08, "magnetic_order": "none", "dimensions_of_bonding": 3, "is_polar": false, "nearest_neighbours_Å": {"Ga–F": 1.9, "Rb–F": 2.67}, "neighbours": {"Rb1": "6 F (2 at 2.67, 2 at 2.68 and 2 at 2.69 Å) [RbF₆ octahedron, angles 83 to 97°]", "Rb2": "9 F at 2.83 to 3.39 Å [3 more F at 3.66 to 3.73 Å]", "Ga": "6 F at 1.90 Å [GaF₆ octahedron]", "F1": "1 Ga at 1.90 Å and 4 Rb (3 at 2.68 to 2.92 and 1 at 3.39 Å)", "F2": "1 Ga at 1.90 Å and 4 Rb (3 at 2.67 to 2.95 and 1 at 3.34 Å)", "F3": "1 Ga at 1.90 Å and 4 Rb at 2.69 to 3.25 Å"}, "shortest_distances_of_other_pairs_Å": {"Rb–Ga": 3.78, "Rb–Rb": 3.85}, "lowest_mixture_of_other_formulas": [{"formula": "Rb2GaF5", "space_group": "Pnma", "share_of_atoms": 0.8, "formation_energy_eV_per_atom": -3.056, "structure_is_by_analogy": true}, {"formula": "RbF", "space_group": "Fm-3m", "share_of_atoms": 0.2, "formation_energy_eV_per_atom": -2.87, "structure_is_from": "the Materials Project"}], "energy_above_that_mixture_meV_per_atom": -21}, "structure": {"cell": {"a": 6.233, "b": 6.241, "c": 6.442, "alpha": 61.43, "beta": 89.93, "gamma": 59.91}, "sites": [["Rb", "1a", 0, 0, 0], ["Rb", "2i", 0.2446, 0.5047, 0.7362], ["Ga", "1f", 0.5, 0, 0.5], ["F", "2i", 0.235, 0.0141, 0.6504], ["F", "2i", 0.3258, 0.4169, 0.3401], ["F", "2i", 0.3086, 0.0663, 0.2209]], "relaxed_in": "r²SCAN", "before_relaxation": {"source": "a calculated one from the Alexandria database", "space_group": "P-1", "cell": {"a": 6.354, "b": 6.374, "c": 6.518, "alpha": 61.11, "beta": 89.77, "gamma": 60.12}, "sites": [["Rb", "1a", 0, 0, 0], ["Rb", "2i", 0.2479, 0.5044, 0.7343], ["Ga", "1f", 0.5, 0, 0.5], ["F", "2i", 0.2316, 0.0101, 0.6448], ["F", "2i", 0.3205, 0.4172, 0.3347], ["F", "2i", 0.3216, 0.057, 0.2174]]}}, "notes_on_the_results": {"notes": ["The crystal lies 8 meV per atom above another structure of this formula, one built by analogy with a form of Rb₂KGaF₆, in space group I4/m. That structure has a formation energy of −3.048 eV per atom and 17.6 Å³ per atom, and is listed with 50 atoms in its primitive cell. On its own mesh of k-points, that structure's gap is 6.9 eV in r²SCAN.", "The relaxed crystal is itself among the listed phases, one from Alexandria.", "No moments survive from a start with parallel spins.", "The band gap is indirect, from the zone-boundary point k = (0, 0, 0.5) to Γ. The least direct gap lies at Γ. Here k is in the reciprocal axes of the conventional cell."]}, "run_times": {"relaxation_and_ground_state": ["The learned potential PET-MAD, first guess at the structure, which DFT may not use (10 atoms): 12 s on 4 vCPUs (Intel Xeon).", "r²SCAN single point (10 atoms, 48 k-points, spin-polarised): 16 s on 4 vCPUs (Intel Xeon).", "r²SCAN relaxation, 3 runs (10 atoms): from 4 s (48 k-points, 5 steps) to 7 s (60 k-points, 8 steps) on 16 vCPUs (AMD EPYC), summing to 16 s.", "r²SCAN single point with band energies (10 atoms, 60 k-points, bands at 228 k-points): 17 s on 16 vCPUs (Intel Xeon).", "r²SCAN single point with band energies, 2 runs (10 atoms, 60 k-points): 7 s (bands at 29 k-points) and 14 s (bands at 15 k-points) on 4 vCPUs.", "Together these used 12 vCPU-minutes."]}}